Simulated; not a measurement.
{"formula": "CaSiO3", "space_group": "C2/c", "property": "vacancy", "of": {"defect": "Ca vacancy", "site": ["Ca", "4c", 0.25, 0.25, 0], "charge": 0}, "method": {"name": "r²SCAN supercell, relaxed in a fixed cell", "program": "dft", "known_error": "In 25 pure metals the vacancy's energy was 0.3 eV from the measured one on average and up to 1.1 eV off, and five vacancies other than O's in compounds with a gap were 0.2 to 1.1 eV too low; no alloy or metallic compound was checked, and of magnetic compounds only two oxides, whose O vacancies were 0.3 and 0.9 eV too high."}, "notes": ["It is in a supercell of 90 atoms that repeats every 10.5 Å.", "In the compound the chemical potential of Ca is at most its element's, and wherever it is lower, the vacancy costs less by as much.", "Only the neutral defect was calculated, though in a crystal with a gap a charged one may cost less.", "An element's sites are numbered in the order in which the structure lists them.", "The remaining notes are on the crystal's structure and ground state.", "A real form can lie above another if it is made at high pressure or temperature. DFT can also misrank two forms, as r²SCAN puts rutile above anatase, and hcp Co above bcc.", "The gap in r²SCAN is typically 20 to 30% too narrow, by our tests."], "caution": "Some of these results are doubtful; see the notes after them.", "structure": {"cell": {"a": 11.806, "b": 6.846, "c": 10.513, "beta": 111.26}, "sites": [["Ca", "4c", 0.25, 0.25, 0], ["Ca", "8f", 0.0869, 0.2407, 0.499], ["Si", "4e", 0, 0.8407, 0.25], ["Si", "8f", 0.1281, 0.4528, 0.2447], ["O", "4e", 0, 0.3581, 0.25], ["O", "8f", 0.0499, 0.0558, 0.8948], ["O", "8f", 0.1116, 0.3061, 0.7477], ["O", "8f", 0.1277, 0.4043, 0.096], ["O", "8f", 0.2293, 0.3989, 0.3876]], "relaxed_in": "r²SCAN", "starting_structure": "a measured one from the Crystallography Open Database"}, "values": {"formation_energy_with_its_atom_put_in_its_element_eV": 11.62, "the_same_with_no_atom_moved_eV": 12.33, "element_as": "fcc Ca (space group Fm-3m)", "change_of_net_moment_muB": 2.0}, "ground_state": {"method": "r²SCAN", "program": "dft", "energy_above_hull_meV_per_atom": 17, "magnetic_order": "none"}, "notes_on_the_results": {"notes": ["Of the sites that DFT relaxed, the cheapest is Ca1.", "Relaxing moves the nearest atoms: 8 O by between 0.03 Å inwards and 0.30 Å outwards.", "The crystal's gap in r²SCAN is 5.45 eV, and the vacancy leaves 2.0 empty states about 0.1 eV above the valence band.", "Many real oxides, nitrides and halides trap a hole on one or two anions beside a cation's vacancy, and a functional without exact exchange tends to spread it. So such a vacancy's empty levels may lie much deeper in the gap, and nothing here shows that it is a shallow acceptor.", "A learned potential (PET-OMat) gave DFT its first guesses, and found no other low minimum by pushing the atoms around this vacancy. Eight further starting structures for DFT had a new bond between two of the vacancy's anions. Those gave no clearly lower form. Also relaxed: Ca2 from its first guess, 0.14 eV higher (its largest move is O's 0.31 Å); Ca1 from a starting structure with bonded anions, 1.69 eV higher (its largest move is O's 0.84 Å and its shortest new contact is O–O at 1.51 Å); Ca2 from a starting structure with bonded anions, 2.21 eV higher (its largest move is O's 1.19 Å and its shortest new contact is O–O at 1.64 Å).", "The remaining notes are on the crystal's structure and ground state.", "The crystal lies 17 meV per atom above another structure of this formula, a measured one (COD 9005777) in space group P-1."]}, "run_times": {"this_property": ["The learned potential PET-OMat, relaxations of a supercell with a vacancy (89 atoms, 2 defect positions): 4.6 min on 16 vCPUs (AMD EPYC).", "r²SCAN relaxation in a fixed cell, 21 runs (5 k-points): from 19 s (89 atoms, 5 steps) to 79 s (89 atoms, spin-polarised, 7 steps) on 16 vCPUs (AMD EPYC), summing to 16 min.", "r²SCAN single point, 45 runs: from 8 s (30 atoms, 60 k-points) to 90 s (89 atoms, 20 k-points, spin-polarised) on 16 vCPUs (AMD EPYC), summing to 28 min.", "r²SCAN single point (30 atoms, 15 k-points): 10 s on 4 vCPUs (AMD EPYC).", "Together these used 13 vCPU-hours.", "Its runs, timed or not, include those on the perfect crystal, but not any shared ones behind its element's energy."]}}